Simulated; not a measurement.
{"formula": "La2Au3GaGe4", "space_group": "P-4m2", "property": "barrier to an atom's migration", "of": {"atom": "La", "mechanism": "vacancy", "path": "the easiest"}, "method": {"name": "r²SCAN in a supercell, on paths from nudged elastic bands in the learned potential PET-MAD", "program": "The DFT code, with UPET 0.3.1 and ASE 3.30 for the paths", "known_error": ""}, "notes": ["The barrier is the least energy, above the lowest form of one isolated vacancy, at which the hops that were found join into an endless path. The energy to make the vacancy, its binding to other defects, and zero-point motion are left out.", "The supercell has 80 atoms and repeats every 12.8 Å, with the crystal's lattice held. The vacancy is neutral, since the crystal is a metal.", "The potential's own figures and the size corrections come from structures that the learned potential PET-MAD relaxed and DFT didn't. The potential was trained on r²SCAN.", "Only hops between La's own sites were tried, though in an alloy a path through another element's may be lower.", "Each energy has its own size correction, for the strain between the defect and its periodic copies, which the potential finds in a cell of 320 atoms.", "The search follows a limited number of forms and hops, and can miss a lower path.", "Fixed settings of the search for hops, unless a run says otherwise: BFGS relaxes the defect's forms to 0.015 eV/Å or for 150 steps, whichever comes first. Each hop is first relaxed halfway along, in up to 5 of the roomiest ways past the atoms in between. Only hops that may bear on a barrier, and a few more, get a band, by one of those ways. Another way gets one only if its middle lies below that band's top, so a lower way can be missed. A band starts with 5 to 9 images between its ends, and has springs of 1 eV/Å² and the improved tangent. FIRE moves it to 0.3 eV/Å or for 25 steps, and then, with its top image climbing and looser limits for the others, to 0.04 eV/Å or for 80 steps. A band that passes a resting place is split there. A top image that hasn't settled is then moved on its own, by BFGS. A hop is given up if its ends relax to other places, if over 0.12 eV/Å is left on its top image, or if an atom jumps over 2.2 Å between images. In a larger cell BFGS relaxes each form and saddle to 0.01 eV/Å or for 110 steps, with a saddle kept from moving along its unstable mode, or along its band if none is found. It counts as lost there if its fastest atom's distance to one of its 4 nearest neighbours changes by over 0.3 Å. Any band still running 120 minutes into the search is stopped, and so is any relaxation at 180 minutes.", "Fixed settings of the denser bands in PET-MAD: up to 12 hops that still have no saddle, and may decide the easiest path or the barrier that was asked for, get such bands from two starts, and keep the lower. Those have 7 to 35 images between their ends, whatever number the run has set, and springs of 5 eV/Å². FIRE moves them whole for up to 250 steps, and only then do their top images climb, by BFGS. They are given up 220 minutes into the search, and in this potential the search's other two limits on time are 180 minutes longer than usual.", "Fixed settings of DFT's correction of a hop: it takes up to 10 quasi-Newton steps, which start from the potential's force constants and move no atom over 0.2 Å. They end once the next is predicted to change the energy by under 0.02 eV, or 0.06 after the last that is allowed, and that change is added. A saddle whose first forces reach 0.15 eV/Å (rms) is also tested by a step off it, if any step is left.", "The values leave out spin–orbit coupling."], "caution": "Some of these results are doubtful; see the notes after them.", "values": {"barrier_eV": 2.91, "path_crosses_the_crystal": "along a, or along a like direction in a separate row", "hops_calculated_in_DFT": [{"between": "two La sites", "length_Å": 4.54, "direction": "along a", "saddle_above_the_lowest_form_eV": 2.91}, {"between": "two La sites", "length_Å": 4.54, "direction": "along a", "saddle_above_the_lowest_form_eV": 3.16}], "neighbours_of_the_moving_atom": {"at_the_limiting_saddle": "3 Ge at 2.98 to 3.24 Å, 1 Ga at 3.02 Å and 4 Au at 3.17 to 3.20 Å", "nearest_other_atom_there": "Ge at 3.84 Å", "nearest_Ge_there_had_they_not_moved": "2.37 to 3.38 Å", "nearest_Ge_when_it_is_on_its_lattice_site": "9 at 3.40 to 3.91 Å"}, "size_correction_in_the_barrier_eV": -0.01, "by_the_learned_potential_alone": {"barrier_eV": 2.44, "energies_along_the_limiting_hop_without_size_correction_eV": [0.0, 0.3, 1.15, 1.86, 2.09, 2.26, 2.45, 1.92, 0.96, 0.25, 0.0], "limiting_hop_bows_by_Å": 1.0}}, "structure": {"cell": {"a": 4.538, "c": 10.223}, "sites": [["La", "2g", 0, 0.5, 0.2526], ["Au", "1a", 0, 0, 0], ["Au", "2g", 0, 0.5, 0.6256], ["Ga", "1b", 0.5, 0.5, 0], ["Ge", "1c", 0.5, 0.5, 0.5], ["Ge", "1d", 0, 0, 0.5], ["Ge", "2g", 0, 0.5, 0.8703]], "relaxed_in": "r²SCAN", "starting_structure": "a calculated one from the Alexandria database"}, "ground_state": {"method": "r²SCAN", "program": "dft", "energy_above_hull_meV_per_atom": 50, "magnetic_order": "none"}, "notes_on_the_results": {"notes": ["In PET-MAD the perfect supercell is slightly unstable: relaxed from small random shifts, its atoms end up to 0.14 Å from their sites, and its energy falls by 0.4 meV per atom, or 0.03 eV in all. The hops are those of the distorted supercell, with one of each kind standing for the rest.", "On the potential's vacancy and saddle, r²SCAN found forces of 0.11 eV/Å (rms). Relaxing them in r²SCAN moved atoms by up to 0.17 Å. That took 2 steps for the vacancy and 2 steps for the saddle.", "Of 6 candidate hops, the potential has a finished band for 3. The search dropped 2 of the 6 beforehand, for lying over about 5 eV halfway or for sliding to another resting place. With no correction for the cell's size, it has the limiting hop's top at 2.45 eV. The lowest hop that this calculation left to the potential is one of 6.08 Å along ⟨111⟩, with its top at 4.76 eV. Those with no finished band include one of 6.42 Å along ⟨110⟩, whose roughly relaxed middle lies at 3.69 eV (though its saddle is probably over 4.61).", "By the potential alone, on structures that it relaxed and with its size corrections, joining hops into one network in the ab plane takes 0.30 eV more than its own easiest path.", "No barrier is given for all three directions, since the search in the learned potential found no path in all three directions among the hops of up to 10.3 Å that it screened. It dropped 2 of those, for lying over about 5 eV halfway or for sliding to another resting place. Longer hops weren't tried.", "In the supercell the potential has 2.45 eV for the saddle that limits its own easiest path, and on the same structures, with no atom moved, a second potential, PET-OMat, has 2.59 eV."]}, "run_times": {"this_property": ["The learned potential PET-MAD, relaxations and nudged elastic bands for a vacancy's hops, then single points of the smaller cell in PET-OMat (79 atoms, at least 3 paths, minima and saddles relaxed again with 319 atoms): 12 min on 16 vCPUs (AMD EPYC).", "The learned potential PET-MAD, finite-difference Hessian to precondition DFT's steps, 3 runs (79 atoms): 70 to 79 s each on 4 vCPUs (AMD EPYC), summing to 3.8 min.", "r²SCAN single point, 9 runs (79 atoms, 32 k-points): 2.3 to 4.5 min each on 16 vCPUs, summing to 31 min.", "Together these used 12 vCPU-hours."]}}